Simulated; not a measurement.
{"material": "amorphous SiO₂/largely crystalline HfO₂ with an oxide layer of 75% Sr and 25% Sc", "family": "dipole layers between amorphous silica and largely crystalline hafnia", "design": {"dopant": "Sc", "codopant": "Sr", "share": 75}, "added_cations_1e14_per_cm2": {"Sc": 1.81, "Sr": 5.44}, "method": "Learned potentials made this structure. NEP89 quenched the two films, and PET-MAD relaxed them, and then, with every mass set to 25 u, melted the middle of the stack at 5000 K, held it at 3200 K for 4.5 ps, cooled it to 1400 K in 9 ps and then to 100 K, and relaxed it. r²SCAN at 500 eV (PAW, Γ point, dipole correction) then relaxed it for up to 12 steps, towards 0.12 eV/Å. Atoms tagged 0 stayed where the potentials put them, and those tagged 2 moved as one body. The undoped stacks' and crystalline oxides' values were calculated beforehand in the DFT code, with the same PAW files. A threshold shift is the vacuum step of a blank, which is the same stack with a layer of HfO₂, less this stack's.", "check_against_measurements": "This method missed its check: for six elements, differences between mean shifts were 0.32 V off, where 0.25 was allowed and predicting no change gives 0.44. That supports a large change's direction, and not its size. The other quantities are unchecked. Measured with Sc alone, in other stacks: −0.05 V for a whole film of its oxide, with fixed charge taken out (Adachi et al., ECS Transactions 11(4), 157, 2007). Measured with Sr alone, in other stacks: the most negative of five caps of unknown dose (Kirsch et al., Applied Physics Letters, 2008), whose shifts were 0.25 to 0.6 V in size (Sivasubramani et al., VLSI Symposium 2007).", "limits": "There is no silicon channel, gate metal or fixed charge, and the layer was put at the interface by hand. The potentials have no explicit long-range electrostatics. PET-MAD's energies favour large dipoles more than r²SCAN's do, so it probably exaggerates differences between layers. The slab's free faces can set its gap. The melt's height is fixed by an assumed volume for each oxide, which the added thickness mostly repeats.", "note": "This is one small glass. Its step scatters from glass to glass by 0.6 to 1.2 V, depending on the layer, so only the mean of many is a prediction. A state's shares are as the DFT code divides it among the atoms, and another division would give other shares.", "zero_of_the_shifts": "The blank only adds HfO₂ to HfO₂, which should shift nothing, yet its vacuum step lies 0.26 ± 0.05 V from that of the stack with no layer, for an unknown cause. So the zero of these shifts is unsure by about that much, and those from the blank were mostly more negative than the measured ones.", "threshold_shift_of_all_cells_V": {"mean": -0.955, "standard_error": 0.077, "cells": 127, "mean_from_the_stack_with_no_layer": -0.691}, "r2SCAN": {"vacuum_step_hafnia_less_silica_eV": -1.35, "slab_gap_eV": 4.075, "highest_filled_state_shares": {"O": 0.93, "Si": 0.01, "Hf": 0.02, "Sr": 0.01, "Sc": 0.03}, "lowest_empty_state_shares": {"O": 0.4, "Si": 0.0, "Hf": 0.6, "Sr": 0.0, "Sc": 0.0}, "threshold_shift_V": 0.06, "largest_force_left_eV_per_angstrom": 0.182, "dopants": {"Sc": {"effective_coordination_number": 4.53, "oxygen_bond_angstrom": 2.042, "share_of_its_oxygens_on_Si": 0.7, "share_of_its_oxygens_on_Hf": 0.3}, "Sr": {"effective_coordination_number": 5.47, "oxygen_bond_angstrom": 2.553, "share_of_its_oxygens_on_Si": 0.62, "share_of_its_oxygens_on_Hf": 0.55}}, "Si_O_Si_bridges": 40, "oxygens_on_one_Si": 16, "O_O_bonds": 0}, "structure_from_the_learned_potentials": {"cell_angstrom": [10.5, 10.5, 29.0], "elements": "O Si O Si O O O Si Si Si Si O O O O O O O Si O O O O O O O O Si Si O O O Si Si Si Si O O O O O Si O Si Si O O Si O O O Si Si Si O O Si O O O O O O O O O O Si Si O O Si O O O Hf Hf O O O O Hf Hf O O Hf O O O Hf Hf O Hf O O O O O O Hf Hf Hf O Hf Hf O O O O O O O O O Hf Hf Hf O O O O Hf Hf O O O Hf O O Hf O Hf Hf O Hf O O O O Hf O O O O Sr Sr O O O Sr Sr O O Sc O O Sr O Sr O Sc", "tags": "00011100100010000111001100100010110000110000111000011111110011111011111012211122112222122111112111222211121111111112222122222211112121212212222211111111111111111", "positions_angstrom": [[5.39, 8.342, 5.749], [2.246, 3.444, 5.832], [2.34, 6.485, 7.817], [3.638, 9.063, 10.687], [9.233, 5.147, 10.668], [9.36, 0.24, 12.924], [1.194, 2.421, 5.115], [0.856, 8.887, 6.331], [8.975, 4.108, 9.429], [4.861, 2.137, 6.447], [2.404, 6.354, 6.188], [0.125, 1.775, 7.44], [9.107, 2.834, 13.649], [1.341, 10.381, 5.894], [5.27, 7.155, 8.064], [6.27, 3.005, 6.459], [5.158, 4.375, 8.307], [3.46, 3.582, 10.163], [2.011, 0.95, 10.899], [3.755, 8.676, 12.253], [3.773, 2.955, 5.54], [7.704, 4.504, 8.343], [7.265, 4.784, 14.617], [3.675, 4.104, 12.853], [3.962, 6.274, 5.819], [1.108, 8.76, 7.928], [2.633, 8.124, 9.883], [6.443, 4.4, 7.312], [5.823, 9.786, 6.362], [7.312, 9.922, 5.773], [7.382, 0.226, 10.139], [1.628, 7.661, 5.592], [3.238, 9.213, 13.716], [7.225, 1.794, 10.518], [0.986, 2.712, 8.42], [5.941, 8.342, 8.92], [6.418, 5.698, 6.32], [5.719, 9.681, 7.991], [1.205, 10.327, 11.687], [9.573, 9.258, 10.364], [4.353, 1.982, 7.998], [0.433, 1.247, 5.936], [5.031, 0.62, 5.889], [8.786, 10.09, 6.326], [9.62, 9.369, 16.563], [5.186, 8.638, 10.316], [3.431, 0.166, 10.502], [1.553, 7.498, 8.83], [9.752, 8.802, 6.063], [9.444, 0.815, 5.474], [1.853, 4.984, 5.497], [2.708, 3.762, 11.643], [0.204, 5.85, 11.074], [8.62, 3.884, 14.831], [9.772, 0.324, 15.914], [2.17, 2.205, 11.958], [8.36, 1.409, 13.315], [5.83, 2.465, 10.093], [0.121, 3.906, 9.067], [8.699, 10.322, 7.942], [7.516, 8.255, 9.204], [4.4, 8.524, 14.682], [9.681, 5.123, 15.01], [0.5, 6.671, 9.681], [1.494, 1.664, 9.542], [2.088, 3.343, 7.431], [9.774, 7.984, 15.702], [8.396, 9.646, 9.389], [4.636, 3.096, 9.17], [8.482, 2.658, 9.997], [7.185, 1.749, 12.16], [5.295, 6.881, 6.462], [7.341, 0.964, 14.481], [7.718, 0.608, 23.881], [7.389, 9.358, 22.068], [4.825, 5.671, 19.744], [5.358, 2.325, 19.597], [0.443, 7.656, 20.119], [10.158, 0.613, 23.83], [4.861, 9.364, 21.871], [5.74, 6.071, 18.065], [2.188, 4.342, 18.195], [1.027, 4.108, 22.356], [2.466, 4.106, 23.883], [4.908, 7.612, 23.83], [8.863, 5.858, 23.456], [9.018, 3.931, 19.464], [7.717, 4.108, 23.885], [2.14, 2.358, 22.069], [10.225, 2.408, 19.735], [7.034, 7.804, 18.168], [5.333, 9.075, 17.867], [7.533, 1.048, 16.608], [9.134, 0.889, 19.057], [2.467, 0.607, 23.882], [6.632, 2.166, 18.114], [8.056, 8.763, 19.618], [0.198, 9.23, 17.894], [7.39, 2.359, 22.069], [3.612, 5.857, 23.458], [3.613, 9.356, 23.456], [6.277, 4.109, 22.358], [5.594, 0.847, 16.124], [9.97, 5.735, 19.707], [9.747, 9.57, 19.779], [2.139, 9.358, 22.068], [2.505, 0.272, 16.558], [5.681, 7.644, 20.123], [3.627, 0.292, 13.92], [0.949, 4.189, 20.234], [2.567, 7.627, 16.582], [6.158, 4.142, 20.247], [8.049, 9.506, 17.099], [3.864, 0.971, 19.075], [2.064, 0.553, 18.426], [1.026, 0.608, 22.357], [8.863, 2.358, 23.458], [10.158, 4.113, 23.827], [10.112, 2.365, 21.872], [1.222, 2.442, 18.257], [7.718, 7.608, 23.882], [1.027, 7.608, 22.354], [8.863, 9.358, 23.457], [2.467, 7.606, 23.881], [10.111, 9.367, 21.871], [10.111, 5.867, 21.871], [4.743, 9.523, 19.729], [3.96, 3.793, 19.046], [6.97, 7.226, 16.127], [1.776, 7.604, 18.314], [2.14, 5.856, 22.068], [8.297, 6.777, 14.804], [6.277, 7.608, 22.357], [0.893, 0.565, 20.232], [6.276, 0.607, 22.356], [8.484, 6.432, 18.583], [7.39, 5.857, 22.07], [10.158, 7.613, 23.827], [3.007, 6.199, 19.107], [3.612, 2.357, 23.458], [4.862, 2.364, 21.874], [4.907, 4.112, 23.829], [4.908, 0.609, 23.829], [4.861, 5.866, 21.873], [5.032, 2.334, 13.948], [7.464, 4.408, 17.768], [0.671, 5.813, 18.07], [0.117, 6.911, 12.286], [2.794, 9.17, 19.167], [6.331, 9.319, 12.818], [1.113, 0.858, 14.353], [8.06, 7.918, 13.28], [1.686, 8.876, 13.956], [10.247, 9.008, 12.17], [2.744, 4.672, 16.398], [8.404, 2.905, 16.127], [1.246, 6.47, 14.853], [1.406, 4.764, 11.436], [4.563, 6.362, 15.964], [6.039, 0.506, 20.287], [4.297, 9.942, 16.239]]}, "structure_after_r2SCAN": {"cell_angstrom": [10.5, 10.5, 29.0], "elements": "O Si O Si O O O Si Si Si Si O O O O O O O Si O O O O O O O O Si Si O O O Si Si Si Si O O O O O Si O Si Si O O Si O O O Si Si Si O O Si O O O O O O O O O O Si Si O O Si O O O Hf Hf O O O O Hf Hf O O Hf O O O Hf Hf O Hf O O O O O O Hf Hf Hf O Hf Hf O O O O O O O O O Hf Hf Hf O O O O Hf Hf O O O Hf O O Hf O Hf Hf O Hf O O O O Hf O O O O Sr Sr O O O Sr Sr O O Sc O O Sr O Sr O Sc", "tags": "00011100100010000111001100100010110000110000111000011111110011111011111012211122112222122111112111222211121111111112222122222211112121212212222211111111111111111", "positions_angstrom": [[5.39, 8.342, 5.749], [2.246, 3.444, 5.832], [2.34, 6.485, 7.817], [3.608, 9.084, 10.667], [9.18, 5.122, 10.634], [8.953, -0.199, 12.871], [1.194, 2.421, 5.115], [0.856, 8.887, 6.331], [8.957, 4.072, 9.412], [4.861, 2.137, 6.447], [2.404, 6.354, 6.188], [0.125, 1.775, 7.44], [8.955, 2.351, 13.839], [1.341, 10.381, 5.894], [5.27, 7.155, 8.064], [6.27, 3.005, 6.459], [5.158, 4.375, 8.307], [3.505, 3.687, 10.176], [2.012, 1.069, 10.954], [3.595, 8.7, 12.236], [3.773, 2.955, 5.54], [7.704, 4.504, 8.343], [6.812, 4.152, 14.557], [3.593, 4.36, 12.895], [3.962, 6.274, 5.819], [1.108, 8.76, 7.928], [2.576, 8.143, 9.908], [6.443, 4.4, 7.312], [5.823, 9.786, 6.362], [7.312, 9.922, 5.773], [7.412, 0.208, 10.114], [1.628, 7.661, 5.592], [2.872, 9.177, 13.631], [7.207, 1.754, 10.518], [0.986, 2.712, 8.42], [5.941, 8.342, 8.92], [6.418, 5.698, 6.32], [5.719, 9.681, 7.991], [1.028, 10.622, 11.755], [9.664, 9.223, 10.24], [4.353, 1.982, 7.998], [0.433, 1.247, 5.936], [5.031, 0.62, 5.889], [8.786, 10.09, 6.326], [8.933, 9.066, 16.244], [5.141, 8.655, 10.303], [3.357, 0.182, 10.546], [1.553, 7.498, 8.83], [9.752, 8.802, 6.063], [9.444, 0.815, 5.474], [1.853, 4.984, 5.497], [2.726, 3.905, 11.64], [0.122, 5.848, 11.004], [8.269, 3.451, 14.882], [9.282, 0.025, 15.712], [2.339, 2.313, 11.977], [8.066, 1.042, 13.345], [5.814, 2.434, 10.081], [0.121, 3.906, 9.067], [8.699, 10.322, 7.942], [7.512, 8.249, 9.201], [3.896, 8.465, 14.702], [9.199, 4.779, 14.927], [0.472, 6.658, 9.631], [1.53, 1.741, 9.573], [2.088, 3.343, 7.431], [9.07, 7.701, 15.355], [8.416, 9.629, 9.377], [4.637, 3.106, 9.173], [8.461, 2.636, 10.001], [7.092, 1.693, 12.148], [5.295, 6.881, 6.462], [6.931, 0.646, 14.41], [6.797, 0.452, 23.632], [6.468, 9.202, 21.818], [3.961, 5.522, 19.493], [4.521, 2.185, 19.384], [-0.431, 7.492, 19.896], [9.237, 0.457, 23.581], [3.94, 9.208, 21.622], [4.846, 5.957, 17.806], [1.357, 4.162, 17.93], [0.106, 3.952, 22.107], [1.546, 3.951, 23.634], [3.987, 7.457, 23.58], [7.942, 5.702, 23.207], [8.143, 3.761, 19.229], [6.796, 3.952, 23.636], [1.219, 2.202, 21.82], [9.356, 2.248, 19.432], [6.218, 7.631, 17.89], [4.631, 9.021, 17.65], [7.02, 0.863, 16.674], [8.309, 0.7, 18.562], [1.546, 0.451, 23.633], [5.908, 2.03, 18.032], [7.187, 8.693, 19.306], [-0.612, 8.896, 17.649], [6.469, 2.203, 21.82], [2.691, 5.701, 23.208], [2.692, 9.2, 23.207], [5.356, 3.954, 22.109], [5.087, 0.928, 15.959], [9.125, 5.55, 19.467], [8.932, 9.338, 19.504], [1.218, 9.202, 21.819], [1.848, 0.165, 16.394], [4.829, 7.483, 19.889], [3.182, 0.247, 13.936], [0.062, 3.983, 19.984], [1.788, 7.375, 16.369], [5.283, 4.014, 20.013], [7.345, 9.213, 16.724], [3.024, 0.819, 18.882], [1.259, 0.377, 18.213], [0.105, 0.452, 22.108], [7.942, 2.203, 23.209], [9.237, 3.957, 23.578], [9.191, 2.209, 21.623], [0.403, 2.264, 18.023], [6.797, 7.452, 23.633], [0.106, 7.452, 22.105], [7.942, 9.202, 23.208], [1.546, 7.451, 23.632], [9.19, 9.211, 21.622], [9.19, 5.711, 21.622], [3.917, 9.359, 19.495], [3.143, 3.628, 18.75], [6.284, 6.807, 15.933], [0.969, 7.404, 18.071], [1.219, 5.701, 21.819], [7.647, 6.27, 14.673], [5.356, 7.452, 22.108], [-0.055, 0.398, 19.963], [5.355, 0.452, 22.107], [7.615, 6.262, 18.419], [6.469, 5.701, 21.821], [9.237, 7.457, 23.578], [2.118, 5.981, 18.935], [2.691, 2.201, 23.209], [3.941, 2.208, 21.625], [3.986, 3.956, 23.58], [3.987, 0.454, 23.58], [3.94, 5.711, 21.624], [4.849, 2.314, 13.778], [6.593, 4.253, 17.515], [-0.176, 5.636, 17.838], [-0.073, 6.9, 12.202], [1.97, 8.994, 18.937], [6.048, 9.033, 13.063], [0.678, 0.855, 14.348], [7.15, 7.08, 13.083], [1.313, 8.796, 13.686], [10.326, 9.022, 12.06], [1.934, 4.47, 16.145], [8.017, 2.613, 16.256], [0.602, 6.291, 14.594], [1.352, 4.805, 11.416], [3.801, 6.15, 15.618], [5.18, 0.349, 20.06], [3.752, 10.073, 16.065]]}, "run_times": ["melt and quench of 2 cells with the learned potential PET-MAD, 64 runs (161 atoms): 1,983 to 5,101 s each on 4 vCPUs (AMD EPYC, Intel Xeon).", "r²SCAN relaxation, 127 runs (161 atoms): 94 to 748 s each on 16 vCPUs (AMD EPYC, Intel Xeon).", "HSE06 single point, 4 runs (161 atoms): 388 to 964 s each on 16 vCPUs (AMD EPYC, Intel Xeon)."]}